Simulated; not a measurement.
{"formula": "CsAg3S2", "space_group": "C2/m", "property": "relaxed structure and formation energy", "method": {"name": "r²SCAN", "program": "dft", "known_error": "On compounds other than oxides and halides in our tests, it missed measured formation enthalpies by 0.06 eV per atom and volumes by 1.6% on average. Its competing phases and elements may have used any of our builds. Put on one zero, their energies agreed within 0.13 meV per atom in nine of ten, but about one magnetic run in fifty ended in another state."}, "notes": ["A learned potential took the relaxation's first steps, and DFT finished it. No distortion of lower symmetry was looked for, except any that an order of spins or orbitals brings, so the crystal may be unstable against one.", "The hull is built from a list of measured and predicted phases of these elements, in the same method. Most of those were relaxed by a learned potential and then loosely by DFT, which in a few left the potential's cell as it was.", "In our tests the cohesive energies of 22 transition metals missed by 0.4 eV per atom on average, and a compound carries its elements' errors in proportion.", "A label such as Ag1 counts that element's sites, in the structure's order.", "The formation energy is relative to bcc Cs, fcc Ag and orthorhombic S₈.", "A real form can lie above another if it is made at high pressure or temperature. DFT can also misrank two forms, as r²SCAN puts rutile above anatase, and hcp Co above bcc.", "r²SCAN puts Cu's and Ag's filled d levels too high, so such a compound's gap is typically 0.6 to 1.1 eV too narrow, and can close."], "structure": {"cell": {"a": 16.147, "b": 4.325, "c": 9.118, "beta": 112.88}, "sites": [["Cs", "4i", 0.1343, 0, 0.0414], ["Ag", "4i", 0.0601, 0, 0.4056], ["Ag", "4i", 0.3104, 0, 0.5824], ["Ag", "4i", 0.4053, 0, 0.3561], ["S", "4i", 0.1918, 0, 0.689], ["S", "4i", 0.4769, 0, 0.7631]], "relaxed_in": "r²SCAN", "before_relaxation": {"source": "a measured one from the Crystallography Open Database", "space_group": "C2/m", "cell": {"a": 16.175, "b": 4.325, "c": 8.98, "beta": 113}, "sites": [["Cs", "4i", 0.1356, 0, 0.0428], ["Ag", "4i", 0.0564, 0, 0.3972], ["Ag", "4i", 0.3114, 0, 0.5752], ["Ag", "4i", 0.4046, 0, 0.3527], ["S", "4i", 0.1924, 0, 0.6833], ["S", "4i", 0.4785, 0, 0.7658]]}}, "values": {"formation_energy_eV_per_atom": -0.511, "energy_above_hull_meV_per_atom": 21, "cohesive_energy_eV_per_atom": 3.04, "band_gap_eV": 0.75, "gap_is_direct": false, "least_direct_gap_eV": 0.77, "density_g_per_cm3": 5.89, "volume_Å3_per_atom": 24.45, "magnetic_order": "none", "dimensions_of_bonding": 3, "is_polar": false, "nearest_neighbours_Å": {"Ag–S": 2.46, "Cs–S": 3.54}, "neighbours": {"Cs": "7 S (2 at 3.54, 2 at 3.64 and 3 at 3.68 Å)", "Ag1": "3 S (2 at 2.59 and 1 at 2.63 Å) and 7 Ag at 2.96 to 3.20 Å", "Ag2": "2 S at 2.46 and 2.55 Å (122° apart) and 5 Ag (2 at 2.91, 2 at 2.98 and 1 at 3.01 Å) [2 more S at 3.28 Å]", "Ag3": "3 S (1 at 2.53 and 2 at 2.61 Å) and 6 Ag at 2.96 to 3.20 Å", "S1": "4 Ag (1 at 2.46, 2 at 2.61 and 1 at 2.63 Å) and 3 Cs (2 at 3.64 and 1 at 3.68 Å)", "S2": "4 Ag (1 at 2.53, 1 at 2.55 and 2 at 2.59 Å) and 4 Cs (2 at 3.54 and 2 at 3.68 Å) [SAg₄Cs₄ square antiprism]"}, "shortest_distances_of_other_pairs_Å": {"Cs–Ag": 3.86}, "lowest_mixture_of_other_formulas": [{"formula": "CsAg5S3", "space_group": "P-62c", "share_of_atoms": 0.643, "formation_energy_eV_per_atom": -0.4, "structure_is_by_analogy": true}, {"formula": "Cs4Ag6S5", "space_group": "P31m", "share_of_atoms": 0.357, "formation_energy_eV_per_atom": -0.704, "structure_is_by_analogy": true}], "energy_above_that_mixture_meV_per_atom": -2}, "measured": ["Measured at an unlisted temperature: a = 16.175 Å, b = 4.325 Å, c = 8.980 Å and β = 113.00° (Burschka and Bronger, Zeitschrift für anorganische und allgemeine Chemie, 1977; COD 1509993). The relaxed volume is 1.4% larger. In the measured cell, the relaxed fractional coordinates put every atom within 0.08 Å of its measured place.", "Measured: volume 24.09 Å³/atom (diffraction)."], "notes_on_the_results": {"notes": ["Through their 3 S, Ag1 and Ag3 each share corners with 9 Ag (Ag–S–Ag 69 to 120°). Through its 2 S, Ag2 shares corners with 6 Ag (Ag–S–Ag 71 to 120°). That count leaves out Cs.", "The crystal lies 21 meV per atom above another structure of this formula, one built by analogy with a form of CsAu₃S₂, in space group P-3m1. That structure has a formation energy of −0.532 eV per atom and 31.5 Å³ per atom, and is listed with 6 atoms in its primitive cell. On its own mesh of k-points, that structure's gap is 2.4 eV in r²SCAN.", "The relaxed crystal is itself among the listed phases, one from the Materials Project, and the Materials Project or the COD lists a sample in its space group.", "No moments survive from a start with parallel spins.", "The band gap is indirect, from the zone-boundary point k = (1, 0, −0.5) to Γ. The least direct gap lies at Γ. Here k is in the reciprocal axes of the conventional cell."]}, "run_times": {"relaxation_and_ground_state": ["r²SCAN single point, 2 runs (12 atoms): 13 s (36 k-points, spin-polarised) and 21 s (144 k-points) on 4 vCPUs (AMD EPYC).", "r²SCAN single point (12 atoms, 192 k-points): 8 s on 16 vCPUs (AMD EPYC).", "r²SCAN relaxation (12 atoms, 80 k-points, 5 steps): 12 s on 16 vCPUs (AMD EPYC).", "r²SCAN single point with band energies (12 atoms, 80 k-points, bands at 158 k-points): 25 s on 16 vCPUs (AMD EPYC).", "r²SCAN single point with band energies (12 atoms, 80 k-points, bands at 20 k-points): 19 s on 4 vCPUs (AMD EPYC).", "Together these used 16 vCPU-minutes."]}}